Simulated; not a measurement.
{"formula": "CrNi6Al", "space_group": "P4/mmm", "property": "electric field gradients and quadrupole couplings", "method": {"name": "r²SCAN", "program": "our DFT code", "known_error": "In our tests on 74 crystals, none a known magnet or with a U, 83 quadrupole couplings lay typically 10% from the measured ones, but small ones can be far off, and in four salts with nearly degenerate d orbitals Fe's Mössbauer splittings were mostly 1.6 to 3 times too large."}, "notes": ["The gradients are for atoms at rest. Vzz is the tensor's principal value of largest size. A coupling is the size of eQVzz/h, for the isotope's tabulated quadrupole moment Q (Stone, IAEA, INDC(NDS)-0833, 2021). A site's number counts its element's sites in the structure's order.", "The gradients are those of the magnetic state, whose order, uneven filling of the orbitals or slight distortion can give a site a gradient or an asymmetry that the structure's symmetry forbids. Where it makes a site's atoms differ, the largest is given. An NQR line leaves out the hyperfine field of that order, which would split it.", "The remaining notes are on the crystal's structure and ground state.", "r²SCAN puts the magnetic metals Cr, Fe and Co too low in energy beside many of their compounds, so one that has been made can seem unstable, most of all where that element is among its competing phases.", "r²SCAN can give a metal moments that are too large, or that the real one lacks, and can choose the wrong order."], "caution": "Some of these results are doubtful; see the notes after them.", "values": {"sites": {"Cr": {"Vzz_1e21_V_per_m2": 1.18, "asymmetry": 0.0, "isotope": "53Cr", "quadrupole_coupling_size_MHz": 4.29, "highest_NQR_line_MHz": 2.15}, "Ni1": {"Vzz_1e21_V_per_m2": -2.55, "asymmetry": 0.0, "isotope": "61Ni", "quadrupole_coupling_size_MHz": 9.98, "highest_NQR_line_MHz": 4.99}, "Ni2": {"Vzz_1e21_V_per_m2": -1.53, "asymmetry": 0.0, "isotope": "61Ni", "quadrupole_coupling_size_MHz": 6.0, "highest_NQR_line_MHz": 3.0}, "Ni3": {"Vzz_1e21_V_per_m2": -2.37, "asymmetry": 0.13, "isotope": "61Ni", "quadrupole_coupling_size_MHz": 9.27, "highest_NQR_line_MHz": 4.65}, "Al": {"Vzz_1e21_V_per_m2": -0.05, "asymmetry": 0.0, "Vzz_axis": "along c", "isotope": "27Al", "quadrupole_coupling_size_MHz": 0.183, "highest_NQR_line_MHz": 0.055}}}, "structure": {"cell": {"a": 3.524, "c": 7.034}, "sites": [["Cr", "1a", 0, 0, 0], ["Ni", "1c", 0.5, 0.5, 0], ["Ni", "1d", 0.5, 0.5, 0.5], ["Ni", "4i", 0, 0.5, 0.2484], ["Al", "1b", 0, 0, 0.5]], "relaxed_in": "r²SCAN", "starting_structure": "a calculated one from the Alexandria database"}, "ground_state": {"method": "r²SCAN", "program": "our DFT code", "energy_above_hull_meV_per_atom": 13, "magnetic_order": "ferromagnetic"}, "notes_on_the_results": {"notes": ["By Löwdin's projections, Al's p orbital along the axis of Vzz holds 0.90 electrons, and the two across it 0.85 each on average. These counts move charge from anions to cations, so they compare only between sites with like neighbours, and to about 0.03 electron. In our tests an imbalance of under 0.2 electron followed the gradient poorly.", "The gradient at Ni1, Ni2 and Ni3 is less sure than the known error says. In our repeats of gradients over 0.3 × 10²¹ V/m² that passed our other checks, our DFT code's and VASP's sizes differed by over a quarter at 17 of 48 sites of Ni and 12 of 44 of Ir, against 4% of all others.", "At Cr, Ni1, Ni2 and Ni3, a coarser mesh of k-points may change the gradient by up to a quarter, or by 0.04 × 10²¹ V/m² where it is small."]}, "run_times": {"this_property": ["Our DFT code, r²SCAN single point with electric field gradients, 2 runs (8 atoms, spin-polarised): 47 s (2,028 k-points) and 80 s (4,536 k-points) on 16 vCPUs (AMD EPYC).", "Our DFT code, r²SCAN single point (8 atoms, 1,024 k-points, spin-polarised): 63 s on 4 vCPUs (AMD EPYC).", "Together these used 38 vCPU-minutes."]}}